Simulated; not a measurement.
{"formula": "K2Dy4Cu4S9", "space_group": "C2/m", "property": "orbital make-up of the electronic states", "method": {"name": "r²SCAN, with Löwdin's projections of the states", "program": "our DFT code", "known_error": "In our tests on 61 crystals, our DFT code and VASP agreed within 0.05 eV on a centre and 1 point on a share nine times in ten, but another choice of orbitals often changes a share by 10 to 60% of itself, and typically moves a centre by 0.1 eV, or by 0.3 for an early metal's d and 0.7 for a metal's p."}, "notes": ["Our DFT code projects the states on free atoms' orbitals, made orthogonal by Löwdin's method, and our own script averages over energy, so counts and shares are approximate.", "A shell's centre is the mean energy of the middle 80% of its filled states, over all its element's atoms, and its marks are the means around their 10% and 90% points. Its count includes its share of the bonds, so a formally empty shell has one too.", "Energies are from the valence-band top, and states are counted down to −12 eV, or −17 for K 3p, Dy 5d and S 3p. A shell may have gaps between its marks, so its centre is a mean and needn't be a level. Weight in a distant band can pull a mark far out, and the centre too.", "The shares of the highest filled and the lowest empty state are means over any states that are degenerate with them. Those within 0.3 eV can differ, since a flatter band nearby can outweigh that state.", "The rest of the states lies in shells that aren't named, such as most elements' outer s, or in no orbital, as between the atoms. Most metals' empty p shells aren't projected on, so their neighbours' counts and shares take in part of that weight.", "The d shell of Dy is wide enough to take in part of the neighbours' states, so its weight in the filled states can be too high.", "The remaining notes are on the crystal's structure and ground state.", "Dy is calculated as trivalent, with its 4f electrons held in the core, so their moment and levels are left out. Its PAW file is pslibrary's, regenerated with an added f projector that was set by agreement with VASP.", "r²SCAN puts Cu's and Ag's filled d levels too high, so such a compound's gap is typically 0.6 to 1.1 eV too narrow, and can close."], "values": {"filled_shells": {"K 3p": {"electrons_per_atom": 6.0, "centre_eV": -13.81, "lower_mark_eV": -14.0, "upper_mark_eV": -13.2}, "Dy 5d": {"electrons_per_atom": 1.9, "centre_eV": null, "lower_mark_eV": null, "upper_mark_eV": -1.3}, "Cu 3d": {"electrons_per_atom": 9.7, "centre_eV": -1.93, "lower_mark_eV": -3.7, "upper_mark_eV": -0.7}, "S 3p": {"electrons_per_atom": 4.9, "centre_eV": -3.25, "lower_mark_eV": -4.9, "upper_mark_eV": -1.0}}, "shares_within_0.3_eV_of_the_valence_band_top_percent": {"S 3p": 48, "Cu 3d": 46, "Dy 5d": 3, "the rest": 3}, "shares_within_0.3_eV_of_the_conduction_band_bottom_percent": {"Dy 5d": 79, "S 3p": 11, "Cu 3d": 1, "the rest": 8}, "shares_of_the_highest_filled_state_percent": {"S 3p": 54, "Cu 3d": 43, "Dy 5d": 1, "the rest": 1}, "shares_of_the_lowest_empty_state_percent": {"Dy 5d": 79, "S 3p": 10, "Cu 3d": 2, "the rest": 9}}, "structure": {"cell": {"a": 13.679, "b": 3.932, "c": 15.844, "beta": 109.64}, "sites": [["K", "4i", 0.0283, 0, 0.7688], ["Dy", "4i", 0.2339, 0, 0.6047], ["Dy", "4i", 0.3452, 0, 0.9458], ["Cu", "4i", 0.246, 0, 0.2285], ["Cu", "4i", 0.4312, 0, 0.5389], ["S", "2a", 0, 0, 0], ["S", "4i", 0.1366, 0, 0.4248], ["S", "4i", 0.3003, 0, 0.1038], ["S", "4i", 0.349, 0, 0.7785], ["S", "4i", 0.3906, 0, 0.3733]], "relaxed_in": "r²SCAN", "starting_structure": "a measured one from the Crystallography Open Database"}, "ground_state": {"method": "r²SCAN", "program": "our DFT code", "energy_above_hull_meV_per_atom": 2, "magnetic_order_without_4f_moments": "none"}, "notes_on_the_results": {"notes": ["Part of Dy 5d lies far down, among the s bands, which pull its lower mark down to −12.5 eV, and can pull its centre too, which comes out at −4.29 eV, so neither is given as a value.", "The highest energy at which K 3p holds most of the states is −13.60 eV, with no empty range between that and the next filled states."]}, "run_times": {"this_property": ["Our DFT code, r²SCAN single point with density of states (19 atoms, 7×7×7 k-mesh, 15×15×15 k-mesh for the density of states): 5.0 min on 16 vCPUs (AMD EPYC)."]}}